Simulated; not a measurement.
{"formula": "BiCu2O4", "space_group": "I4_1/a", "property": "magnetic ground state among collinear orders", "method": {"name": "r²SCAN", "program": "dft", "known_error": "On insulators without a U in our tests, it told rightly whether a magnet has a net moment or is an antiferromagnet in 124 of 135, missed measured ordered moments by 0.4 μB on average, and gave an order to 9 of 22 that really have none."}, "notes": ["The moments are spins alone, and a site's is that within a sphere whose radius is about 0.4 of its atom's shortest bond.", "The values with spin–orbit coupling rest on a further run, with no atom moved and the spins started along c. All the others leave it out.", "The ground state's two gaps alone don't show whether spin–orbit coupling has inverted the bands."], "caution": "Some of these results are doubtful; see the notes after them.", "values": {"magnetic_order": "antiferromagnetic", "kind_of_order_is_decided_in_this_method": true, "net_moment_μB_per_formula_unit": 0.0, "site_moments_μB": {"Cu": [0.55, -0.55, 0.0], "O": [0.07, -0.07]}, "with_spin_orbit": {"sizes_of_spin_moments_μB": {"Cu": {"from": 0.01, "to": 0.54}}}, "without_it_on_the_same_k_points": {"sizes_of_spin_moments_μB": {"Cu": {"from": 0.01, "to": 0.55}}}, "list_of_orders_from_another_structure_or_filling": [{"order": "parallel spins", "energy_meV_per_magnetic_atom": 0}, {"order": "the ground state's order (spins opposed in all of the Cu–Cu pairs at 2.89 Å and all at 5.64 Å)", "energy_meV_per_magnetic_atom": 2.7}, {"order": "spins opposed in all of the Cu–Cu pairs at 2.89 Å, half at 3.17 Å and all at 5.64 Å", "energy_meV_per_magnetic_atom": 2.7}, {"order": "spins opposed in half of the Cu–Cu pairs at 2.89 Å, 1/4 at 3.17 Å and half at 5.64 Å", "energy_meV_per_magnetic_atom": 4.9}]}, "structure": {"origin_choice": 2, "cell": {"a": 5.782, "c": 9.705}, "sites": [["Bi", "4a", 0, 0.25, 0.125], ["Cu", "8d", 0, 0, 0.5], ["O", "16f", 0.1434, 0.0293, 0.3254]], "relaxed_in": "r²SCAN", "starting_structure": "a calculated one, made by putting other elements into a structure from the Materials Project or the Crystallography Open Database and relaxing it with the learned potential PET-OMat"}, "ground_state": {"method": "r²SCAN", "program": "dft", "energy_above_hull_meV_per_atom": 0}, "notes_on_the_results": {"notes": ["By their coarse meshes of k-points, the list's energies can be several meV off.", "The runs in the list of orders had another structure, spin state or filling of the orbitals than the ground state, so their energies don't measure the coupling of its spins.", "Spins are opposed in all of the Cu–Cu pairs at 2.89 Å. The spins form alternating (101) layers, 2.5 Å apart.", "This is the lowest state found from ten collinear starts. The list's distances and energies, per magnetic atom, are from rougher runs with fewer k-points, on the structure to which parallel spins first relaxed. With the two compared states relaxed and with the full k-points, this state lies 22 meV per magnetic atom below parallel spins. The list leaves out further states, from +24 up. The atoms that count as magnetic here are half of the Cu.", "Parallel spins gain 25 meV per magnetic atom when they are relaxed from this order's own structure. The comparison of the orders is with that state, on a finer k-mesh than the other final runs', on whose own mesh it lies 22 meV per magnetic atom above this one.", "In its magnetic order, a distortion strains the crystal by up to 1.6% and shifts atoms by up to 0.05 Å, which is averaged out in the structure that is given. Before that averaging, half of Cu has 4 O (2 at 1.84 and 2 at 1.85 Å) and half has 4 O (2 at 1.91 and 2 at 1.94 Å).", "Without a U, the gap in r²SCAN of a compound with moments on an open d shell can be several times too narrow."]}}